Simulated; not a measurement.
{"formula": "Cu14Sc14O37", "space_group": "P1", "property": "band gap", "method": {"name": "HSE06, without phonons or spin–orbit coupling", "program": "dft", "known_error": "In our tests HSE06 gave no result for about one crystal in 500."}, "notes": ["The remaining notes are on the crystal's structure and ground state.", "Without a U, r²SCAN can turn an insulating oxide or halide with moments into a metal.", "r²SCAN can give a metal moments that are too large, or that the real one lacks, and can choose the wrong order."], "caution": "The crystal's structure or ground state is in some doubt; see the notes after the results.", "structure": {"cell": {"a": 5.921, "b": 6.729, "c": 39.186, "alpha": 88.2, "beta": 86.64, "gamma": 73.57}, "sites": [["Cu", "1a", 0, 0, 0], ["Cu", "1a", 0, 0.4999, 0], ["Cu", "1a", 0.089, 0.6968, 0.0728], ["Cu", "1a", 0.09, 0.1978, 0.0727], ["Cu", "1a", 0.1811, 0.8959, 0.1454], ["Cu", "1a", 0.1853, 0.3913, 0.1467], ["Cu", "1a", 0.2394, 0.1291, 0.215], ["Cu", "1a", 0.2387, 0.6068, 0.2176], ["Cu", "1a", 0.2638, 0.3436, 0.2873], ["Cu", "1a", 0.2663, 0.8434, 0.2883], ["Cu", "1a", 0.3432, 0.0729, 0.3534], ["Cu", "1a", 0.3435, 0.5715, 0.3533], ["Cu", "1a", 0.4556, 0.2769, 0.4334], ["Cu", "1a", 0.4558, 0.7771, 0.4333], ["Cu", "1a", 0.5096, 0.0014, 0.4994], ["Cu", "1a", 0.5096, 0.5015, 0.4994], ["Cu", "1a", 0.563, 0.2259, 0.5664], ["Cu", "1a", 0.5631, 0.7258, 0.5665], ["Cu", "1a", 0.6384, 0.4437, 0.6427], ["Cu", "1a", 0.6384, 0.9429, 0.6431], ["Cu", "1a", 0.6763, 0.1688, 0.7139], ["Cu", "1a", 0.6772, 0.6743, 0.7129], ["Cu", "1a", 0.7389, 0.3883, 0.7767], ["Cu", "1a", 0.7468, 0.8811, 0.7847], ["Cu", "1a", 0.8166, 0.6084, 0.8541], ["Cu", "1a", 0.8189, 0.1028, 0.8552], ["Cu", "1a", 0.9101, 0.8021, 0.9274], ["Cu", "1a", 0.9109, 0.3032, 0.9273], ["Sc", "1a", 0.0227, 0.1299, 0.4617], ["Sc", "1a", 0.0227, 0.6301, 0.4616], ["Sc", "1a", 0.11, 0.0822, 0.6061], ["Sc", "1a", 0.1103, 0.5819, 0.6061], ["Sc", "1a", 0.1621, 0.3056, 0.6765], ["Sc", "1a", 0.1628, 0.8061, 0.6765], ["Sc", "1a", 0.1729, 0.5368, 0.7489], ["Sc", "1a", 0.1784, 0.035, 0.7493], ["Sc", "1a", 0.2472, 0.7561, 0.8211], ["Sc", "1a", 0.2977, 0.2401, 0.8187], ["Sc", "1a", 0.321, 0.9649, 0.8934], ["Sc", "1a", 0.4106, 0.4404, 0.8897], ["Sc", "1a", 0.412, 0.1636, 0.9655], ["Sc", "1a", 0.4988, 0.6386, 0.9621], ["Sc", "1a", 0.5011, 0.3613, 0.0378], ["Sc", "1a", 0.5881, 0.5594, 0.1102], ["Sc", "1a", 0.5881, 0.8363, 0.0345], ["Sc", "1a", 0.6791, 0.0351, 0.1065], ["Sc", "1a", 0.7028, 0.7582, 0.1803], ["Sc", "1a", 0.7507, 0.4818, 0.2509], ["Sc", "1a", 0.7526, 0.245, 0.1787], ["Sc", "1a", 0.758, 0.9805, 0.251], ["Sc", "1a", 0.7663, 0.2181, 0.3232], ["Sc", "1a", 0.7677, 0.7177, 0.3233], ["Sc", "1a", 0.9004, 0.4229, 0.3925], ["Sc", "1a", 0.9011, 0.9231, 0.3924], ["Sc", "1a", 0.9954, 0.3734, 0.5367], ["Sc", "1a", 0.9955, 0.8732, 0.5368], ["O", "1a", 0.0228, 0.1486, 0.3627], ["O", "1a", 0.0233, 0.6478, 0.3626], ["O", "1a", 0.0413, 0.2379, 0.9821], ["O", "1a", 0.0487, 0.9596, 0.0907], ["O", "1a", 0.0648, 0.3082, 0.7782], ["O", "1a", 0.0755, 0.8057, 0.776], ["O", "1a", 0.1293, 0.4355, 0.0545], ["O", "1a", 0.1305, 0.3587, 0.4312], ["O", "1a", 0.1306, 0.8588, 0.4313], ["O", "1a", 0.1362, 0.044, 0.8467], ["O", "1a", 0.145, 0.5111, 0.8493], ["O", "1a", 0.1478, 0.1489, 0.1671], ["O", "1a", 0.1838, 0.0811, 0.5108], ["O", "1a", 0.1838, 0.5812, 0.5107], ["O", "1a", 0.2197, 0.6313, 0.1279], ["O", "1a", 0.2306, 0.2511, 0.9186], ["O", "1a", 0.2391, 0.7039, 0.9216], ["O", "1a", 0.2446, 0.3036, 0.5781], ["O", "1a", 0.2446, 0.8037, 0.5782], ["O", "1a", 0.3189, 0.449, 0.9914], ["O", "1a", 0.3223, 0.0216, 0.649], ["O", "1a", 0.3226, 0.5211, 0.6489], ["O", "1a", 0.3289, 0.9018, 0.9943], ["O", "1a", 0.3524, 0.2498, 0.7203], ["O", "1a", 0.3547, 0.7505, 0.7196], ["O", "1a", 0.3655, 0.3207, 0.3354], ["O", "1a", 0.3657, 0.8203, 0.336], ["O", "1a", 0.4071, 0.6462, 0.0643], ["O", "1a", 0.4166, 0.964, 0.7909], ["O", "1a", 0.4186, 0.0995, 0.0671], ["O", "1a", 0.4205, 0.4684, 0.7899], ["O", "1a", 0.4207, 0.0317, 0.455], ["O", "1a", 0.4207, 0.5317, 0.4549], ["O", "1a", 0.4916, 0.703, 0.8608], ["O", "1a", 0.5004, 0.1591, 0.8614], ["O", "1a", 0.5001, 0.8413, 0.1382], ["O", "1a", 0.5116, 0.2952, 0.1391], ["O", "1a", 0.5536, 0.5335, 0.2069], ["O", "1a", 0.5598, 0.0433, 0.2081], ["O", "1a", 0.5815, 0.9005, 0.9329], ["O", "1a", 0.584, 0.2664, 0.2758], ["O", "1a", 0.5852, 0.769, 0.2756], ["O", "1a", 0.5927, 0.3538, 0.9357], ["O", "1a", 0.5966, 0.4718, 0.5438], ["O", "1a", 0.5966, 0.9715, 0.5439], ["O", "1a", 0.6657, 0.4883, 0.354], ["O", "1a", 0.6662, 0.9885, 0.3541], ["O", "1a", 0.671, 0.0982, 0.0057], ["O", "1a", 0.681, 0.551, 0.0086], ["O", "1a", 0.7611, 0.2959, 0.0783], ["O", "1a", 0.7631, 0.1277, 0.7609], ["O", "1a", 0.7692, 0.6379, 0.7596], ["O", "1a", 0.7697, 0.7487, 0.0814], ["O", "1a", 0.7732, 0.1994, 0.4218], ["O", "1a", 0.7733, 0.6996, 0.4218], ["O", "1a", 0.7814, 0.3673, 0.8723], ["O", "1a", 0.8362, 0.4217, 0.4879], ["O", "1a", 0.8362, 0.9217, 0.488], ["O", "1a", 0.8498, 0.8509, 0.8342], ["O", "1a", 0.8554, 0.488, 0.151], ["O", "1a", 0.8622, 0.9564, 0.154], ["O", "1a", 0.8704, 0.5644, 0.9455], ["O", "1a", 0.889, 0.1444, 0.5665], ["O", "1a", 0.8891, 0.6443, 0.5665], ["O", "1a", 0.9207, 0.6918, 0.2241], ["O", "1a", 0.9237, 0.196, 0.2271], ["O", "1a", 0.9392, 0.4274, 0.2955], ["O", "1a", 0.942, 0.9258, 0.2958], ["O", "1a", 0.9516, 0.0403, 0.9096], ["O", "1a", 0.9521, 0.8665, 0.6337], ["O", "1a", 0.9525, 0.366, 0.6337], ["O", "1a", 0.9584, 0.7621, 0.0179], ["O", "1a", 0.9946, 0.0937, 0.701], ["O", "1a", 0.9961, 0.5933, 0.7004]], "relaxed_in": "r²SCAN", "starting_structure": "a calculated one from the Materials Project"}, "values": {"band_gap_eV": null}, "ground_state": {"method": "r²SCAN", "program": "dft", "energy_above_hull_meV_per_atom": 79, "band_gap_eV": 0.0, "magnetic_order": "ferrimagnetic", "kind_of_order_is_decided_in_this_method": false}, "notes_on_the_results": {"notes": ["HSE06 gave no result. By the plan of the DFT code, the quick way to the hybrid's levels needs more memory than this cell's run had here, and no run with more gave a result. Another build or program may need far less.", "The remaining notes are on the crystal's structure and ground state.", "The crystal's relaxation began in space group Cm with 65 atoms in the primitive cell, and didn't keep that symmetry.", "The magnetic order is undecided, since the lowest states are too close to rank with confidence.", "Against the structure on which the magnetic orders were first compared, the lowest one's relaxation shifts atoms by up to 0.81 Å."]}, "run_times": {"this_property": ["The DFT code, check of an input that wasn't run, unfinished: 17 s on 32 vCPUs (Intel Xeon)."]}}